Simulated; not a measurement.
{"material": "amorphous Ge₈₆Ti₁₄ oxide", "family": "optical oxide films and glasses", "design": {"base": "Ge", "second": "Ti", "second_percent": 14, "third": null, "third_percent": 0, "fourth": null, "fourth_percent": 0}, "nominal_atomic_percent": {"Ge": 28.67, "O": 66.67, "Ti": 4.67}, "method": "One cell of this glass, which learned potentials quenched from the melt and DFT then relaxed. One cell's values scatter about the glass's. Springs kept the hot anions from pairing. So fast a quench leaves more disorder than a real glass has, and the composition may really crystallise or unmix. VASP then calculated the cells in r²SCAN+rVV10 at one k-point, without spin. A cell counts as relaxed if no force is over 0.15 eV/Å. A learned potential proposes how the ions follow a strain or a field, and directions in which it slides are pinned. That can leave one cell's modulus a fifth too high. The moduli are Voigt's averages, an upper bound. Neighbours are counted within 1.32 times the cation's usual distance to its three nearest anions, and their means are over the cations. The mean bond length averages each kind of bond's median. The formation energy is from the elements' crystals and molecules, whose runs had their own cutoff and k-meshes, with no correction. The electrons' responses are plain r²SCAN's. The spectrum is of independent electrons on a finer mesh, with the empty bands raised by HSE06's shift. Tauc's line is fitted where α is 30,000 to 200,000 per cm, and no gap is given where it ends well below the cells' lowest transitions. The index is at 633 nm, from ε∞ in a finite field, with that spectrum's dispersion.", "check_against_measurements": {"summary": "Against measurements on dense films and bulk glasses of oxides and oxynitrides, this method's mean error, and its root-mean-square error in a change, were: density 1% low and 5% (45 cases); Young's modulus 18% low and 21% (29 cases); index 1% high and 3% (34 cases); dielectric constant κ 3% low and 37% (76 cases); Tauc gap 13% low and 23% (31 cases, and 1 with no value). Over amorphous materials of all sorts, they were 1% high and 2% for 50 bond lengths, and 1% high and 13% for 53 coordination numbers. No formation energy or thermal conductivity was compared.", "properties": {"density": {"bar": "met", "least_change_taken_as_resolved": "12%"}, "Young's modulus": {"bar": "missed, with an error in a change of 21% (23% among films), against a bar of 11% and 64% for predicting no change", "least_change_taken_as_resolved": "26%"}, "refractive index": {"bar": "missed, with an error in a change of 4.1% among films, against a bar of 3.5% and 19% for predicting no change", "least_change_taken_as_resolved": "7%"}, "dielectric constant κ": {"bar": "missed, with an error in a change of 37% (45% among films), against a bar of 15% and 90% for predicting no change", "least_change_taken_as_resolved": "57%"}, "Tauc gap": {"bar": "missed, with an error in a change of 23%, against a bar of 9% and 39% for predicting no change", "least_change_taken_as_resolved": "26%"}, "mean bond length": {"bar": "missed, with an error in a change of 2.7% among films, against a bar of 2% and 22% for predicting no change", "least_change_taken_as_resolved": "4%"}, "mean coordination number": {"bar": "missed, with an error in a change of 13% (15% among films), against a bar of 10% and 69% for predicting no change", "least_change_taken_as_resolved": "17%"}}}, "atoms_in_the_cell": {"Ge": 29, "O": 66, "Ti": 4}, "density_g_per_cm3": 3.462, "youngs_modulus_gpa": 36.627, "mean_coordination": 4.061, "mean_bond_length_angstrom": 1.764, "formation_energy_ev_per_atom": -1.892, "static_dielectric_constant": 5.792, "refractive_index": 1.654, "tauc_gap_ev": 5.01, "bulk_modulus_gpa": 24.065, "shear_modulus_gpa": 14.694, "electronic_dielectric_constant": 2.672, "hse06_gap_between_levels_at_gamma_ev": 5.078, "failures": [], "structure_from_the_learned_potential": {"cubic_cell_side_angstrom": 11.757, "positions_angstrom": {"Ge": [[0.259, 5.786, 9.565], [11.185, 4.597, 0.892], [9.57, 7.163, 7.834], [0.448, 11.189, 2.052], [5.165, 5.41, 9.379], [5.894, 8.973, 5.563], [5.887, 3.34, 11.507], [4.134, 0.936, 11.287], [8.206, 8.92, 0.995], [2.931, 4.438, 4.961], [10.564, 0.191, 9.686], [1.274, 8.352, 2.617], [5.509, 10.783, 9.347], [4.153, 9.398, 3.087], [5.485, 2.817, 6.144], [9.107, 2.641, 11.106], [4.602, 6.417, 6.505], [7.245, 5.148, 7.305], [3.967, 9.549, 11.715], [1.118, 1.137, 11.23], [9.092, 8.479, 5.129], [4.461, 11.568, 6.6], [9.213, 10.959, 3.135], [2.533, 0.099, 4.15], [9.387, 2.348, 3.544], [8.415, 9.664, 9.486], [10.216, 7.223, 2.62], [11.24, 2.957, 9.227], [2.93, 6.771, 10.776]], "O": [[4.692, 9.112, 1.468], [1.218, 3.994, 4.971], [1.076, 0.845, 1.208], [9.879, 10.513, 9.012], [2.282, 1.746, 3.673], [10.146, 8.052, 6.445], [8.897, 5.662, 7.179], [6.782, 5.534, 3.195], [5.461, 8.583, 3.913], [4.85, 2.165, 0.558], [10.953, 6.92, 8.829], [11.037, 1.395, 8.448], [2.886, 11.726, 5.857], [8.191, 9.726, 11.208], [5.022, 3.803, 10.042], [4.245, 6.37, 1.985], [6.171, 4.794, 0.64], [4.643, 6.715, 10.404], [1.798, 6.587, 9.468], [2.657, 8.653, 3.635], [1.503, 6.813, 1.846], [0.977, 11.152, 3.733], [7.926, 10.166, 2.23], [11.548, 8.014, 3.47], [0.227, 2.589, 10.801], [8.075, 2.857, 2.413], [4.256, 10.755, 8.127], [9.63, 3.522, 9.665], [7.097, 10.525, 8.702], [5.187, 9.495, 10.477], [5.985, 2.865, 4.484], [7.535, 8.582, 5.923], [11.48, 5.545, 11.217], [5.416, 0.57, 10.164], [6.216, 5.845, 6.035], [9.5, 0.934, 10.872], [3.446, 11.21, 0.193], [10.478, 11.245, 1.954], [5.624, 10.684, 5.647], [6.749, 3.474, 7.192], [9.809, 8.237, 1.249], [2.743, 5.296, 11.716], [8.875, 0.716, 3.917], [7.063, 7.623, 1.094], [2.984, 4.226, 3.193], [3.362, 6.099, 5.32], [9.659, 9.996, 4.512], [2.673, 1.584, 10.589], [3.848, 3.468, 6.082], [10.388, 5.573, 2.127], [2.697, 8.404, 11.371], [7.396, 2.591, 11.145], [0.317, 11.517, 10.486], [9.971, 3.346, 0.703], [8.799, 3.554, 4.73], [8.973, 7.284, 3.854], [3.88, 11.128, 3.284], [0.918, 4.077, 1.705], [4.14, 5.575, 7.961], [1.08, 9.663, 1.456], [8.445, 8.056, 8.833], [11.118, 2.449, 3.366], [0.342, 4.312, 8.58], [6.813, 5.707, 8.911], [5.268, 1.301, 6.947], [4.806, 8.145, 6.669]], "Ti": [[2.687, 5.47, 1.762], [7.3, 3.862, 3.71], [6.049, 6.236, 1.725], [1.088, 3.079, 3.38]]}}, "structure_relaxed_by_dft": {"cubic_cell_side_angstrom": 11.717, "positions_angstrom": {"Ge": [[0.265, 5.776, 9.53], [11.153, 4.551, 0.878], [9.557, 7.144, 7.801], [0.434, 11.155, 2.019], [5.187, 5.351, 9.388], [5.893, 8.928, 5.57], [5.884, 3.294, 11.526], [4.119, 0.935, 11.287], [8.188, 8.893, 0.963], [2.911, 4.427, 4.944], [10.562, 0.17, 9.608], [1.273, 8.32, 2.579], [5.496, 10.761, 9.324], [4.161, 9.37, 3.081], [5.456, 2.816, 6.128], [9.082, 2.593, 11.072], [4.599, 6.38, 6.516], [7.256, 5.104, 7.295], [3.961, 9.509, 11.682], [1.116, 1.171, 11.186], [9.089, 8.458, 5.105], [4.425, 11.52, 6.589], [9.157, 10.937, 3.109], [2.507, 0.098, 4.134], [9.299, 2.383, 3.522], [8.391, 9.633, 9.425], [10.189, 7.182, 2.597], [11.177, 2.961, 9.167], [2.942, 6.716, 10.751]], "O": [[4.736, 9.105, 1.466], [1.183, 4.027, 4.925], [1.049, 0.882, 1.208], [9.873, 10.448, 8.933], [2.262, 1.755, 3.674], [10.156, 8.025, 6.414], [8.904, 5.632, 7.144], [6.702, 5.61, 3.2], [5.449, 8.527, 3.921], [4.833, 2.139, 0.638], [10.915, 6.942, 8.844], [11.008, 1.398, 8.377], [2.847, 11.662, 5.845], [8.187, 9.736, 11.152], [5.034, 3.738, 10.043], [4.203, 6.387, 1.935], [6.165, 4.77, 0.662], [4.67, 6.662, 10.419], [1.819, 6.555, 9.427], [2.659, 8.61, 3.598], [1.468, 6.766, 1.816], [0.951, 11.109, 3.709], [7.878, 10.114, 2.217], [11.506, 8.002, 3.451], [0.225, 2.626, 10.747], [7.993, 2.93, 2.397], [4.213, 10.736, 8.133], [9.563, 3.511, 9.634], [7.078, 10.512, 8.649], [5.179, 9.451, 10.437], [5.924, 2.916, 4.454], [7.538, 8.542, 5.923], [11.434, 5.533, 11.182], [5.406, 0.581, 10.163], [6.206, 5.788, 6.022], [9.497, 0.898, 10.808], [3.397, 11.161, 0.189], [10.419, 11.209, 1.919], [5.598, 10.638, 5.642], [6.747, 3.431, 7.174], [9.788, 8.191, 1.214], [2.729, 5.219, 11.659], [8.773, 0.746, 3.855], [7.045, 7.594, 1.022], [3.003, 4.221, 3.182], [3.353, 6.084, 5.324], [9.624, 9.996, 4.499], [2.683, 1.631, 10.579], [3.801, 3.437, 6.072], [10.357, 5.519, 2.131], [2.699, 8.338, 11.375], [7.375, 2.498, 11.184], [0.361, 11.491, 10.423], [9.943, 3.287, 0.722], [8.728, 3.581, 4.729], [8.941, 7.259, 3.83], [3.87, 11.101, 3.271], [0.928, 4.032, 1.69], [4.155, 5.519, 7.971], [1.08, 9.634, 1.411], [8.394, 8.019, 8.782], [11.034, 2.466, 3.353], [0.309, 4.322, 8.507], [6.838, 5.652, 8.914], [5.258, 1.287, 6.911], [4.819, 8.107, 6.702]], "Ti": [[2.676, 5.431, 1.747], [7.235, 3.937, 3.704], [6.008, 6.25, 1.691], [1.046, 3.067, 3.367]]}}, "run_times": ["melt and quench on the learned potential PET-MAD-S 1.6 (with VASP's single points, to correct its pressure), 6 runs (99 to 102 atoms): 6,159 to 11,941 s each on 4 vCPUs (AMD EPYC, Intel Xeon).", "r²SCAN+rVV10 relaxation in VASP, 6 runs (99 to 102 atoms): 1,072 to 2,729 s each on 16 vCPUs (AMD EPYC, Intel Xeon).", "r²SCAN response to a field in VASP, 4 runs (99 to 102 atoms): 2,887 to 5,015 s each on 16 vCPUs (AMD EPYC).", "r²SCAN response to a field in VASP (again, by damped steps, as the Born charges had missed their sum rule), 3 runs (99 to 102 atoms): 2,567 to 3,823 s each on 16 vCPUs (AMD EPYC, Intel Xeon).", "r²SCAN+rVV10 force constants in VASP, 4 runs (99 to 102 atoms): 1,531 to 2,238 s each on 16 vCPUs (AMD EPYC).", "r²SCAN+rVV10 elastic constants in VASP, 6 runs (99 to 102 atoms): 2,401 to 3,659 s each on 16 vCPUs (AMD EPYC, Intel Xeon).", "HSE06 levels in VASP, 4 runs (99 to 102 atoms): 272 to 546 s each on 16 vCPUs (AMD EPYC, Intel Xeon).", "r²SCAN optical spectrum in VASP, 4 runs (99 to 102 atoms): 766 to 1,309 s each on 16 vCPUs (AMD EPYC, Intel Xeon)."]}